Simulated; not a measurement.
{"series": "Wet etching by H₃PO₄, with 3 further water molecules: AlCl₂(H₂O) bound to an element of group V", "what_changes": "the group that leaves", "about": "These values are gathered from the members' own records, and the series may have further members that aren't given here. A pair of members is compared in the methods that have both. The methods disagree on it if two put it in opposite orders, each by more than any stated margin, and it's otherwise too close to tell if one is within that margin. Signs are counted likewise. A percentage is null where the mean size is within the margin. Agreement between methods doesn't show that they're right.", "quantities": [{"quantity": "the free-energy barrier at 25 °C, in kJ/mol, as the largest rise from the separate reactants, their complex or an intermediate", "methods_and_checks": ["Each cluster is a free molecule, whose name gives the bond that breaks after a dash, or as atoms 1 and 2 of its SMILES, and one step's rate isn't a film's etch rate. The functionals' values are def2-TZVPD single points by PySCF 2.15.1, in SMD water unless another continuum is named, on B3LYP-D4's structures, which a learned potential proposed, and with B3LYP-D4's vibrations. Any CCSD(T) is Psi4 1.11's DLPNO, with MP2's correction to the basis limit and ωB97M-V's solvation. The separate reactants are the cluster alone, and the etchant with its waters, each at 1 mol/L but for water, which is pure. Every method's barrier is along the path whose top is the lowest found by ωB97M-V, though it may start from a minimum beside that path, and every method's highest free energy is on that same path, which needn't be the lowest by the other methods. These calculations missed their check against measurements. ωB97M-V's barriers are 13 kJ/mol (17%) off on average for molecules in water, and order 49 of 53 clearly different pairs rightly, but its differences are about as far off as the measured ones are large. Against films' etch rates it's 27 kJ/mol (30%) off for Si, Ge and their compounds, and 44 (54%) too low for metals' oxides. It orders only 24 of 35 clear pairs of films rightly, and wrongly makes nitride faster than silica in dilute HF, and Ge slower than Si in H₂O₂.", "A metal starts with at most four neighbours here, fewer than it has in many solids, and so may react far more easily than its film. Its levels include its uptake of water, which is taken to be fast, so they aren't like for like with a nonmetal's. It can take up only the case's own few waters, which it shares with any second metal, so it may still have too few."], "members": [{"member": "AlCl₂(H₂O)–NH₂", "note": "Binding first. The cluster's form has NH₃(Al) and OH(Al) in place of the named form's NH₂(Al) and OH₂(Al), since none was found that is clearly lower by ωB97M-V.", "ωB97M-V": 64.5, "PBE0-D3(BJ)": 63.0, "r²SCAN-D4": 63.5, "LC-ωPBE-D3(BJ)": 66.1, "ωB97M-V in C-PCM": 65.3}, {"member": "AlCl₂(H₂O)–PH₂", "note": "Binding first. Its record lists a doubt.", "ωB97M-V": 43.8, "PBE0-D3(BJ)": 38.5, "r²SCAN-D4": 38.7, "LC-ωPBE-D3(BJ)": 41.7, "ωB97M-V in C-PCM": 48.5}, {"member": "AlCl₂(H₂O)–AsH₂", "note": "Binding first.", "ωB97M-V": 51.2, "PBE0-D3(BJ)": 49.7, "r²SCAN-D4": 49.7, "LC-ωPBE-D3(BJ)": 49.6, "ωB97M-V in C-PCM": 65.2}, {"member": "AlCl₂(H₂O)–SbH₂", "note": "Binding first.", "ωB97M-V": 33.2, "PBE0-D3(BJ)": 46.1, "r²SCAN-D4": 34.8, "LC-ωPBE-D3(BJ)": 32.4, "ωB97M-V in C-PCM": 32.1}], "agreement": {"margin": 4.0, "all methods": {"on_each_member's_sign": {"agree": 4, "disagree": 0}, "on_each_pair's_order": {"agree": 3, "disagree": 1, "too_close_to_tell": 2}}, "PBE0-D3(BJ) against ωB97M-V": {"on_each_member's_sign": {"agree": 4, "disagree": 0}, "on_each_pair's_order": {"agree": 4, "disagree": 1, "too_close_to_tell": 1}, "mean_difference": 1.15, "mean_absolute_difference_as_percent_of_the_mean_size": 11.0, "mean_absolute_difference_in_changes_between_members_as_percent_of_their_mean_size": 53.9}, "r²SCAN-D4 against ωB97M-V": {"on_each_member's_sign": {"agree": 4, "disagree": 0}, "on_each_pair's_order": {"agree": 5, "disagree": 0, "too_close_to_tell": 1}, "mean_difference": -1.5, "mean_absolute_difference_as_percent_of_the_mean_size": 4.8, "mean_absolute_difference_in_changes_between_members_as_percent_of_their_mean_size": 20.3}, "LC-ωPBE-D3(BJ) against ωB97M-V": {"on_each_member's_sign": {"agree": 4, "disagree": 0}, "on_each_pair's_order": {"agree": 6, "disagree": 0}, "mean_difference": -0.725, "mean_absolute_difference_as_percent_of_the_mean_size": 3.2, "mean_absolute_difference_in_changes_between_members_as_percent_of_their_mean_size": 11.7}, "ωB97M-V in C-PCM against ωB97M-V": {"on_each_member's_sign": {"agree": 4, "disagree": 0}, "on_each_pair's_order": {"agree": 5, "disagree": 0, "too_close_to_tell": 1}, "mean_difference": 4.6, "mean_absolute_difference_as_percent_of_the_mean_size": 10.7, "mean_absolute_difference_in_changes_between_members_as_percent_of_their_mean_size": 48.6}}}, {"quantity": "the path's highest free energy above the separate reactants at 25 °C, in kJ/mol", "methods_and_checks": ["Each cluster is a free molecule, whose name gives the bond that breaks after a dash, or as atoms 1 and 2 of its SMILES, and one step's rate isn't a film's etch rate. The functionals' values are def2-TZVPD single points by PySCF 2.15.1, in SMD water unless another continuum is named, on B3LYP-D4's structures, which a learned potential proposed, and with B3LYP-D4's vibrations. Any CCSD(T) is Psi4 1.11's DLPNO, with MP2's correction to the basis limit and ωB97M-V's solvation. The separate reactants are the cluster alone, and the etchant with its waters, each at 1 mol/L but for water, which is pure. Every method's barrier is along the path whose top is the lowest found by ωB97M-V, though it may start from a minimum beside that path, and every method's highest free energy is on that same path, which needn't be the lowest by the other methods. These calculations missed their check against measurements. ωB97M-V's barriers are 13 kJ/mol (17%) off on average for molecules in water, and order 49 of 53 clearly different pairs rightly, but its differences are about as far off as the measured ones are large. Against films' etch rates it's 27 kJ/mol (30%) off for Si, Ge and their compounds, and 44 (54%) too low for metals' oxides. It orders only 24 of 35 clear pairs of films rightly, and wrongly makes nitride faster than silica in dilute HF, and Ge slower than Si in H₂O₂.", "A metal starts with at most four neighbours here, fewer than it has in many solids, and so may react far more easily than its film. Its levels include its uptake of water, which is taken to be fast, so they aren't like for like with a nonmetal's. It can take up only the case's own few waters, which it shares with any second metal, so it may still have too few."], "members": [{"member": "AlCl₂(H₂O)–NH₂", "ωB97M-V": 15.9, "PBE0-D3(BJ)": 20.5, "r²SCAN-D4": 15.2, "LC-ωPBE-D3(BJ)": 20.0, "ωB97M-V in C-PCM": 16.0}, {"member": "AlCl₂(H₂O)–PH₂", "ωB97M-V": 6.4, "PBE0-D3(BJ)": 2.2, "r²SCAN-D4": -6.8, "LC-ωPBE-D3(BJ)": -2.3, "ωB97M-V in C-PCM": -8.5}, {"member": "AlCl₂(H₂O)–AsH₂", "ωB97M-V": 12.5, "PBE0-D3(BJ)": 11.5, "r²SCAN-D4": 2.1, "LC-ωPBE-D3(BJ)": 5.3, "ωB97M-V in C-PCM": -4.0}, {"member": "AlCl₂(H₂O)–SbH₂", "ωB97M-V": 24.8, "PBE0-D3(BJ)": 19.5, "r²SCAN-D4": 16.8, "LC-ωPBE-D3(BJ)": 21.2, "ωB97M-V in C-PCM": 20.1}], "agreement": {"margin": 4.0, "all methods": {"on_each_member's_sign": {"agree": 2, "disagree": 1, "too_close_to_tell": 1}, "on_each_pair's_order": {"agree": 4, "disagree": 0, "too_close_to_tell": 2}}, "PBE0-D3(BJ) against ωB97M-V": {"on_each_member's_sign": {"agree": 3, "disagree": 0, "too_close_to_tell": 1}, "on_each_pair's_order": {"agree": 4, "disagree": 0, "too_close_to_tell": 2}, "mean_difference": -1.48, "mean_absolute_difference_as_percent_of_the_mean_size": 25.3, "mean_absolute_difference_in_changes_between_members_as_percent_of_their_mean_size": 56.1}, "r²SCAN-D4 against ωB97M-V": {"on_each_member's_sign": {"agree": 2, "disagree": 1, "too_close_to_tell": 1}, "on_each_pair's_order": {"agree": 4, "disagree": 0, "too_close_to_tell": 2}, "mean_difference": -8.07, "mean_absolute_difference_as_percent_of_the_mean_size": 54.2, "mean_absolute_difference_in_changes_between_members_as_percent_of_their_mean_size": 68.1}, "LC-ωPBE-D3(BJ) against ωB97M-V": {"on_each_member's_sign": {"agree": 3, "disagree": 0, "too_close_to_tell": 1}, "on_each_pair's_order": {"agree": 4, "disagree": 0, "too_close_to_tell": 2}, "mean_difference": -3.85, "mean_absolute_difference_as_percent_of_the_mean_size": 39.6, "mean_absolute_difference_in_changes_between_members_as_percent_of_their_mean_size": 71.7}, "ωB97M-V in C-PCM against ωB97M-V": {"on_each_member's_sign": {"agree": 2, "disagree": 1, "too_close_to_tell": 1}, "on_each_pair's_order": {"agree": 5, "disagree": 0, "too_close_to_tell": 1}, "mean_difference": -9.0, "mean_absolute_difference_as_percent_of_the_mean_size": 60.7, "mean_absolute_difference_in_changes_between_members_as_percent_of_their_mean_size": 102.4}}}, {"quantity": "the free energy of the whole reaction with the neutral reagent, between separate molecules with no explicit water at 25 °C, in kJ/mol", "methods_and_checks": ["Each cluster is a free molecule, whose name gives the bond that breaks after a dash, or as atoms 1 and 2 of its SMILES, and one step's rate isn't a film's etch rate. The functionals' values are def2-TZVPD single points by PySCF 2.15.1, in SMD water unless another continuum is named, on B3LYP-D4's structures, which a learned potential proposed, and with B3LYP-D4's vibrations. Any CCSD(T) is Psi4 1.11's DLPNO, with MP2's correction to the basis limit and ωB97M-V's solvation. The separate reactants are the cluster alone, and the etchant with its waters, each at 1 mol/L but for water, which is pure.", "Against eight measured equilibria, ωB97M-V's net reactions are 28 kJ/mol (109%) too favourable for the four in which HF replaces a borate's OH, and 6 (47%) off on average for the rest."], "members": [{"member": "AlCl₂(H₂O)–NH₂", "note": "The form of [NH2][Al](<-[OH2])([Cl])[Cl] that is used has NH₃(Al) and OH(Al) in place of the named form's NH₂(Al) and OH₂(Al), since none was found that is clearly lower by ωB97M-V.", "ωB97M-V": 3.2, "PBE0-D3(BJ)": 3.8, "r²SCAN-D4": 2.3, "LC-ωPBE-D3(BJ)": 4.9, "CCSD(T)": 1.7, "ωB97M-V in C-PCM": 1.8}, {"member": "AlCl₂(H₂O)–PH₂", "ωB97M-V": -120.1, "PBE0-D3(BJ)": -109.6, "r²SCAN-D4": -121.4, "LC-ωPBE-D3(BJ)": -115.6, "CCSD(T)": -120.3, "ωB97M-V in C-PCM": -128.5}, {"member": "AlCl₂(H₂O)–AsH₂", "ωB97M-V": -111.1, "PBE0-D3(BJ)": -101.7, "r²SCAN-D4": -114.4, "LC-ωPBE-D3(BJ)": -108.0, "CCSD(T)": -111.4, "ωB97M-V in C-PCM": -118.4}, {"member": "AlCl₂(H₂O)–SbH₂", "ωB97M-V": -114.0, "PBE0-D3(BJ)": -102.3, "r²SCAN-D4": -118.1, "LC-ωPBE-D3(BJ)": -109.7, "CCSD(T)": -112.7, "ωB97M-V in C-PCM": -120.2}], "agreement": {"margin": 4.0, "all methods": {"on_each_member's_sign": {"agree": 3, "disagree": 0, "too_close_to_tell": 1}, "on_each_pair's_order": {"agree": 4, "disagree": 0, "too_close_to_tell": 2}}, "PBE0-D3(BJ) against ωB97M-V": {"on_each_member's_sign": {"agree": 3, "disagree": 0, "too_close_to_tell": 1}, "on_each_pair's_order": {"agree": 5, "disagree": 0, "too_close_to_tell": 1}, "mean_difference": 8.05, "mean_absolute_difference_as_percent_of_the_mean_size": 9.2, "mean_absolute_difference_in_changes_between_members_as_percent_of_their_mean_size": 9.2}, "r²SCAN-D4 against ωB97M-V": {"on_each_member's_sign": {"agree": 3, "disagree": 0, "too_close_to_tell": 1}, "on_each_pair's_order": {"agree": 4, "disagree": 0, "too_close_to_tell": 2}, "mean_difference": -2.4, "mean_absolute_difference_as_percent_of_the_mean_size": 2.8, "mean_absolute_difference_in_changes_between_members_as_percent_of_their_mean_size": 3.1}, "LC-ωPBE-D3(BJ) against ωB97M-V": {"on_each_member's_sign": {"agree": 3, "disagree": 0, "too_close_to_tell": 1}, "on_each_pair's_order": {"agree": 5, "disagree": 0, "too_close_to_tell": 1}, "mean_difference": 3.4, "mean_absolute_difference_as_percent_of_the_mean_size": 3.9, "mean_absolute_difference_in_changes_between_members_as_percent_of_their_mean_size": 2.6}, "CCSD(T) against ωB97M-V": {"on_each_member's_sign": {"agree": 3, "disagree": 0, "too_close_to_tell": 1}, "on_each_pair's_order": {"agree": 5, "disagree": 0, "too_close_to_tell": 1}, "mean_difference": -0.175, "mean_absolute_difference_as_percent_of_the_mean_size": 0.9, "mean_absolute_difference_in_changes_between_members_as_percent_of_their_mean_size": 2.3}, "ωB97M-V in C-PCM against ωB97M-V": {"on_each_member's_sign": {"agree": 3, "disagree": 0, "too_close_to_tell": 1}, "on_each_pair's_order": {"agree": 5, "disagree": 0, "too_close_to_tell": 1}, "mean_difference": -5.83, "mean_absolute_difference_as_percent_of_the_mean_size": 6.7, "mean_absolute_difference_in_changes_between_members_as_percent_of_their_mean_size": 5.9}}}]}